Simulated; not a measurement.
{"series": "Responses to fields and strains: ZrO2 with n Ba on cation sites and n anion vacancies, in a cell of 32 formula units, as a (111) film at 0% strain", "what_changes": "the number n", "about": "These values are gathered from the members' own records, and the series may have further members that aren't given here. A pair of members is compared in the methods that have both. The methods disagree on it if two put it in opposite orders, each by more than any stated margin, and it's otherwise too close to tell if one is within that margin. Signs are counted likewise. A percentage is null where the mean size is within the margin. Agreement between methods doesn't show that they're right.", "quantities": [{"quantity": "the polar phase's static permittivity normal to the film", "methods_and_checks": ["DFT, for one domain at 0 K, from structures that the learned potential PET-MAD proposed. Each functional has its own relaxations. Against measurements, the static permittivity of stress-free cells in r²SCAN+rVV10 had errors of −31 to +145% (8 values) in HfO2 and its alloys and −11 to +27% (6 values) in ZrO2 and its alloys."], "members": [{"member": "n = 0 (Zr32O64)", "r²SCAN+rVV10": 25.1, "r²SCAN": 25.9, "PBEsol": 26.4, "LDA": 24.6}, {"member": "n = 1 (Zr31BaO63)", "r²SCAN+rVV10": 25.5, "r²SCAN": 26.4, "PBEsol": 26.9, "LDA": 25.0}, {"member": "n = 2 (Zr30Ba2O62)", "r²SCAN+rVV10": 26.7, "r²SCAN": 28.2, "PBEsol": 28.6, "LDA": 26.3}], "agreement": {"margin": 0.3, "all methods": {"on_each_member's_sign": {"agree": 3, "disagree": 0}, "on_each_pair's_order": {"agree": 3, "disagree": 0}}, "r²SCAN against r²SCAN+rVV10": {"on_each_member's_sign": {"agree": 3, "disagree": 0}, "on_each_pair's_order": {"agree": 3, "disagree": 0}, "mean_difference": 1.07, "mean_absolute_difference_as_percent_of_the_mean_size": 4.1, "mean_absolute_difference_in_changes_between_members_as_percent_of_their_mean_size": 43.8}, "PBEsol against r²SCAN+rVV10": {"on_each_member's_sign": {"agree": 3, "disagree": 0}, "on_each_pair's_order": {"agree": 3, "disagree": 0}, "mean_difference": 1.53, "mean_absolute_difference_as_percent_of_the_mean_size": 6.0, "mean_absolute_difference_in_changes_between_members_as_percent_of_their_mean_size": 37.5}, "LDA against r²SCAN+rVV10": {"on_each_member's_sign": {"agree": 3, "disagree": 0}, "on_each_pair's_order": {"agree": 3, "disagree": 0}, "mean_difference": -0.467, "mean_absolute_difference_as_percent_of_the_mean_size": 1.8, "mean_absolute_difference_in_changes_between_members_as_percent_of_their_mean_size": 6.3}}}, {"quantity": "the polar phase's e33, in C/m²", "methods_and_checks": ["DFT, for one domain at 0 K, from structures that the learned potential PET-MAD proposed. Each functional has its own relaxations. Signs are for an axis along the polarisation, as counted from the fluorite structure. This quantity wasn't checked against measurements in HfO2 or ZrO2."], "members": [{"member": "n = 0 (Zr32O64)", "r²SCAN+rVV10": -1.67, "r²SCAN": -1.49, "PBEsol": -1.57, "LDA": -1.78}, {"member": "n = 1 (Zr31BaO63)", "r²SCAN+rVV10": -1.65, "r²SCAN": -1.44, "PBEsol": -1.56, "LDA": -1.86}, {"member": "n = 2 (Zr30Ba2O62)", "r²SCAN": -1.57, "PBEsol": -1.7, "LDA": -1.99}]}, {"quantity": "the polar phase's d33 with its plane clamped, in pm/V", "methods_and_checks": ["DFT, for one domain at 0 K, from structures that the learned potential PET-MAD proposed. Each functional has its own relaxations. Signs are for an axis along the polarisation, as counted from the fluorite structure. This quantity wasn't checked against measurements in HfO2 or ZrO2."], "members": [{"member": "n = 0 (Zr32O64)", "r²SCAN+rVV10": -2.36, "r²SCAN": -2.54, "PBEsol": -2.19, "LDA": -1.89}, {"member": "n = 1 (Zr31BaO63)", "r²SCAN+rVV10": -2.9, "r²SCAN": -3.17, "PBEsol": -2.79, "LDA": -2.46}, {"member": "n = 2 (Zr30Ba2O62)", "r²SCAN": -6.15, "PBEsol": -5.37, "LDA": -4.26}]}, {"quantity": "the tetragonal phase's static permittivity normal to the film, with its fourfold axis at about 55° to the film's normal", "methods_and_checks": ["DFT, for one domain at 0 K, from structures that the learned potential PET-MAD proposed. Each functional has its own relaxations. Against measurements, the static permittivity of stress-free cells in r²SCAN+rVV10 had errors of −31 to +145% (8 values) in HfO2 and its alloys and −11 to +27% (6 values) in ZrO2 and its alloys."], "members": [{"member": "n = 0 (Zr32O64)", "r²SCAN+rVV10": 50.9, "r²SCAN": 59.2, "PBEsol": 53.3, "LDA": 40.9}, {"member": "n = 1 (Zr31BaO63)", "note": "Its own record lists a doubt. The tetragonal phase's ions don't respond linearly to fields of ±1 MV/cm in r²SCAN+rVV10, so its linear values may hold only for much smaller ones.", "r²SCAN+rVV10": 52.5, "r²SCAN": 55.8, "PBEsol": 53.1, "LDA": 44.8}, {"member": "n = 2 (Zr30Ba2O62)", "note": "In every method the tetragonal cell has distorted with the cell's own period, and only 40 to 49% of the Hf and Zr that could have eight bonds keep them. That can halve its permittivity.", "r²SCAN+rVV10": 29.3, "r²SCAN": 30.7, "PBEsol": 30.4, "LDA": 28.5}], "agreement": {"margin": 0.4, "all methods": {"on_each_member's_sign": {"agree": 3, "disagree": 0}, "on_each_pair's_order": {"agree": 2, "disagree": 1}}, "r²SCAN against r²SCAN+rVV10": {"on_each_member's_sign": {"agree": 3, "disagree": 0}, "on_each_pair's_order": {"agree": 2, "disagree": 1}, "mean_difference": 4.33, "mean_absolute_difference_as_percent_of_the_mean_size": 9.8, "mean_absolute_difference_in_changes_between_members_as_percent_of_their_mean_size": 29.7}, "PBEsol against r²SCAN+rVV10": {"on_each_member's_sign": {"agree": 3, "disagree": 0}, "on_each_pair's_order": {"agree": 2, "disagree": 0, "too_close_to_tell": 1}, "mean_difference": 1.37, "mean_absolute_difference_as_percent_of_the_mean_size": 3.1, "mean_absolute_difference_in_changes_between_members_as_percent_of_their_mean_size": 7.8}, "LDA against r²SCAN+rVV10": {"on_each_member's_sign": {"agree": 3, "disagree": 0}, "on_each_pair's_order": {"agree": 3, "disagree": 0}, "mean_difference": -6.17, "mean_absolute_difference_as_percent_of_the_mean_size": 13.9, "mean_absolute_difference_in_changes_between_members_as_percent_of_their_mean_size": 39.7}}}]}